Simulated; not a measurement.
{"formula": "Ti3GeO", "space_group": "Cmcm", "property": "optical response and colour of a metal", "method": {"name": "r²SCAN", "program": "dft", "known_error": "In our tests on 21 metals, its reflectance near 633 nm missed the measured one by 4 percentage points in the median, but by 19 to 28 in copper, TiN and AuAl₂, and in an earlier test by 38 in VN."}, "notes": ["The spectrum is that of independent particles, without local fields or spin–orbit coupling. The free electrons' damping isn't calculated, but taken as 0.1 eV. The transitions between bands are smeared by 0.1 eV, and their lifetimes, which would smooth peaks and dips, are left out.", "A reflectance is a flat surface's at normal incidence, and the colour is that of its mirror reflection in daylight. They and ε are means over polarisations. The film is free-standing and has that mean ε, and the sunlight is AM1.5G. The sphere is far smaller than the wavelength, and a value for a range is a mean over photon energy.", "The lowest plasmon is taken as the first energy at which ε₁ rises through zero with an ε₂ under 2, or under 5 if that zero is sharp. The strongest peak of energy loss can lie far higher. Over 8 eV ε₁ often grazes zero, so the plasmon can be many eV wide, and another zero could have counted. Its energy hasn't been tested against measurement."], "values": {"unscreened_plasma_energy_of_free_electrons_eV": 2.92, "least_unscreened_plasma_energy_over_polarisations_eV": 2.2, "polarisation_of_plasmon_and_onset": "along c", "lowest_plasmon_eV": 17.51, "interband_onset_eV": null, "reflectance_percent": {"450 nm": 48, "550 nm": 55, "633 nm": 55, "650 nm": 56}, "permittivity_at_633_nm": {"ε1": -1.0, "ε2": 21}, "interband_ε2": {"0.5 eV": 65, "0.75 eV": 46, "1 eV": 36, "1.25 eV": 31, "1.5 eV": 26, "2 eV": 20, "3 eV": 13, "5 eV": 10}, "plasmonic_quality_−ε1/ε2_at_633_nm": 0.05, "colour_CIELAB": {"L*": 79, "a*": -2, "b*": 6, "C*": 6}, "sunlight_absorbed_by_an_opaque_piece_percent": 43, "daylight_through_a_10_nm_film_percent": 24, "width_of_hyperbolic_range_eV": 0.0, "absorption_of_a_small_sphere_in_water_um2_per_um3": {"400 to 700 nm": 16, "700 to 1350 nm": 5.0}, "mean_interband_ε2_from_800_to_2500_nm": 39}, "structure": {"cell": {"a": 3.224, "b": 10.338, "c": 7.989}, "sites": [["Ti", "4c", 0, 0.0493, 0.25], ["Ti", "8f", 0, 0.3651, 0.0506], ["Ge", "4c", 0, 0.7433, 0.25], ["O", "4a", 0, 0, 0]], "relaxed_in": "r²SCAN", "starting_structure": "a guess, made by putting other elements into another crystal's structure, and relaxing or resizing it with learned potentials"}, "ground_state": {"method": "r²SCAN", "program": "dft", "energy_above_hull_meV_per_atom": 6, "magnetic_order": "none"}, "notes_on_the_results": {"notes": ["The free electrons' plasma energy is 2.92 eV (3.2 along a, 2.2 along b and 3.3 along c). The plasmon is given for light polarised along c, where the crystal conducts best. That polarisation's ε₁ first rises through zero at 1.32 eV, but with an ε₂ of 27 that is too damped to count as a plasmon. The lowest zero that is sharp, or has little loss, is the plasmon at 17.51 eV.", "For light polarised along c, the ε₂ of the transitions between bands is already over 1 at 0.3 eV, the lowest energy that is looked at, so no onset is given. A clear window, in which it stays under 1 just above the plasmon, is looked for only where the plasmon lies under 5 eV.", "At 633 nm, by axis, ε is 2.4 + 21i along a, −2.3 + 21i along b and −3.1 + 21i along c. Depending on the polarisation, it reflects 53% along a, 56% along b and 57% along c, a contrast of 4 points.", "The absorption of a small sphere of it in water has no strong, clear peak between 0.5 and 5 eV, but rises to 48 μm² per μm³ by 5 eV. The sphere's plasmon needs ε₁ near −3.5 and a small ε₂.", "From 0.83 eV to 2.20 eV, ε₁ is negative for one polarisation and positive for another, and that is the widest of several such stretches. But to count as hyperbolic it has to be larger in size than ε₂ in both, and no such range is 0.05 eV wide. Within that stretch it comes nearest at 2.00 eV, where ε is 2.6 + 21i along a, −2.2 + 20i along b and −3.0 + 20i along c."]}, "run_times": {"this_property": ["r²SCAN single point with independent-particle optics (10 atoms, 432 k-points, 73 empty bands): 34 min on 4 vCPUs (AMD EPYC)."]}}